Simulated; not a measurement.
{"formula": "Sr2YbReO6", "space_group": "Fm-3m", "property": "surface energy and work function", "of": {"face": "(1 1 1)", "terminations": ["SrO3, with Re at 1.13 Å beneath it as cut", "Yb, with SrO3 at 1.24 Å beneath it as cut"]}, "method": {"name": "r²SCAN on a slab", "program": "dft", "known_error": "In our r²SCAN tests on four faces of Fe and Ni, work functions were 0.25 to 1.0 eV too low, and Fe's mean surface energy matched measurement; other magnets' are untested."}, "notes": ["The slab was started in the crystal's magnetic order, and no other was tried at the face.", "Its f electrons can settle in other orbitals than the crystal's, which isn't checked directly. In our tests that moved a metal's surface energy by about 0.1 J/m², and made an oxide's far too high.", "The surface stress is rough: in our test on one face of a metal, it went from 0.8 to 1.9 N/m with the mesh and the thickness.", "The moments are sizes, for each element's outermost atoms, however deep those lie. Each is within a sphere whose radius is about 0.4 of its atom's shortest bond, so a change in that bond at the face changes the value by that alone.", "The cut breaks 20.5 Sr–O (2.90 to 2.91 Å) and 10.3 Yb–O (2.17 to 2.18 Å) bonds per nm², for the two new faces together.", "The slab's two sides differ, so its energy and stress are their means, and any pair of numbers is in the order of the terminations.", "The slab is bare and stoichiometric. A learned potential (PET-OMat) chose its cut and starting positions, from which r²SCAN relaxed it, with its middle held. A reconstruction may have been missed, and no other thickness was tried.", "The values leave out spin–orbit coupling.", "The remaining notes are on the crystal's structure and ground state.", "A real form can lie above another if it is made at high pressure or temperature. DFT can also misrank two forms, as r²SCAN puts rutile above anatase, and hcp Co above bcc.", "r²SCAN binds trivalent Yb too weakly, by about 0.6 eV for each Yb atom beyond its usual error, and divalent YbCl₂ by 0.4, in our tests against measurement. It also puts Yb's filled 4f levels too high, which narrows the gap of a compound of divalent Yb or closes it.", "r²SCAN can give a metal moments that are too large, or that the real one lacks, and can choose the wrong order."], "caution": "Some of these results are doubtful; see the notes after them.", "structure": {"cell": {"a": 8.214}, "sites": [["Sr", "8c", 0.25, 0.25, 0.25], ["Yb", "4a", 0, 0, 0], ["Re", "4b", 0.5, 0.5, 0.5], ["O", "24e", 0.2645, 0, 0]], "relaxed_in": "r²SCAN", "starting_structure": "a calculated one from the Materials Project", "slab": {"atoms": 30, "thickness_A": 14.2, "surface_cell": {"a": 5.8, "b": 5.81, "gamma": 119.9}}}, "values": {"mean_surface_energy_J_per_m2": 1.25, "work_function_eV": [2.67, 2.4], "mean_tensile_surface_stress_averaged_over_directions_N_per_m": 1.9, "outer_atoms_move_out_from_slab_middle_A": [{"Sr": -0.21, "O": {"least": -0.3, "greatest": -0.05}}, {"Yb": -0.07}], "moment_within_spheres_of_topmost_atoms_μB": [{"Re": 0.18, "Yb": 0.68}, {"Re": 1.03, "Yb": 0.31}], "their_moment_within_spheres_in_the_crystal_μB": [{"Re": 0.76, "Yb": 0.65}, {"Re": 0.76, "Yb": 0.65}]}, "ground_state": {"method": "r²SCAN", "program": "dft", "energy_above_hull_meV_per_atom": 42, "magnetic_order": "ferrimagnetic", "kind_of_order_is_decided_in_this_method": false}, "notes_on_the_results": {"notes": ["Relaxed in a learned potential, the crystal itself gains a little by distorting, which may have lowered this surface energy by up to 0.12 J/m².", "Another cut of this face, which the learned potential puts about as low or lower, wasn't calculated to the end or failed a check.", "The remaining notes are on the crystal's structure and ground state.", "The crystal lies 42 meV per atom above another structure of this formula, one built by analogy with a form of Sr₂CaReO₆, in space group P2_1/c.", "The magnetic order is undecided, since the lowest states are too close to rank with confidence.", "A distortion to a lower symmetry strains the crystal by up to 0.2%, which is averaged out in the structure that is given.", "With an open 4f shell on Yb, the crystal may really have a gap: in our tests r²SCAN left none in NaYbS₂, to which HSE06 gave 2.2 eV.", "The ground state leaves out spin–orbit coupling, which is strong on Re, and can change or remove the moments, and with them the order and any gap."]}, "run_times": {"this_property": ["The learned potential PET-OMat, first guess at the structure, which DFT may not use (10 atoms): 12 s on 4 vCPUs (AMD EPYC).", "The learned potential PET-OMat, screening and relaxations of candidate slabs, 4 runs (at most 96 atoms): from 88 s (1 face) to 7.3 min (7 faces) on 16 vCPUs (AMD EPYC), summing to 16 min.", "r²SCAN relaxation in a fixed cell, 6 runs (spin-polarised, cell with vacuum): from 2.0 min (30 atoms, 49 k-points, 10 steps) to 13 min (50 atoms, 28 k-points, 11 steps) on 16 vCPUs, summing to 48 min.", "r²SCAN single point, 10 runs (spin-polarised): from 67 s (10 atoms, 1,400 k-points) to 5.9 min (60 atoms, 60 k-points, cell with vacuum) on 16 vCPUs, summing to 32 min.", "Together these used 25 vCPU-hours.", "These runs were for 6 cuts of its faces together."]}}